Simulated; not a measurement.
{"formula": "MgPtZn2", "space_group": "Pnma", "property": "electric field gradients and quadrupole couplings", "method": {"name": "r²SCAN", "program": "dft", "known_error": "These runs use's own PAW data, which differ from the ground state's."}, "notes": ["The gradients are for atoms at rest. Vzz is the tensor's principal value of largest size. A coupling is the size of eQVzz/h, for the isotope's tabulated quadrupole moment Q (Stone, IAEA, INDC(NDS)-0833, 2021).", "Spin–orbit coupling is left out, which can move the gradients at and beside Pt. In our tests it moved some heavy elements' by next to nothing, and Bi's in Bi₂Se₃ by over half.", "We haven't compared a gradient at Pt with measurement, so the known error doesn't cover it."], "caution": "Some of these results are doubtful; see the notes after them.", "values": {"sites": {"Mg": {"Vzz_1e21_V_per_m2": 2.85, "asymmetry": 0.94, "isotope": "25Mg", "quadrupole_coupling_size_MHz": 13.7, "highest_NQR_line_MHz": 3.66}, "Pt": {"Vzz_1e21_V_per_m2": 17.2, "asymmetry": 0.62, "Vzz_axis": "towards a neighbouring Mg"}, "Zn": {"Vzz_1e21_V_per_m2": 9.06, "asymmetry": 0.77, "isotope": "67Zn", "quadrupole_coupling_size_MHz": 26.7, "highest_NQR_line_MHz": 7.35}}}, "structure": {"cell": {"a": 7.006, "b": 7.757, "c": 4.952}, "sites": [["Mg", "4c", 0.0235, 0.25, 0.1073], ["Pt", "4c", 0.3695, 0.25, 0.8927], ["Zn", "8d", 0.168, 0.0501, 0.6006]], "relaxed_in": "r²SCAN", "starting_structure": "a calculated one from the Alexandria database"}, "ground_state": {"method": "r²SCAN", "program": "dft", "energy_above_hull_meV_per_atom": 23, "magnetic_order": "none"}, "notes_on_the_results": {"notes": ["By Löwdin's projections in the DFT code, Pt's d orbitals hold 9.46 electrons, and dxy + dx²−y² − (dxz + dyz)/2 − dz² is −0.06, with z along the axis of Vzz. These counts move charge from anions to cations, so they compare only between sites with like neighbours, and to about 0.03 electron. A positive imbalance makes Vzz more positive, but uneven p orbitals, which aren't counted, often outweigh it.", "The gradient at Pt is what is left of large parts that cancel.", "At Mg and Zn, a coarser mesh of k-points may change the gradient by up to a quarter, or by 0.04 × 10²¹ V/m² where it is small.", "Where the asymmetry is near 1, Vzz's sign and axis say little.", "The remaining notes are on the crystal's structure and ground state.", "Another structure of this formula, one from OQMD in space group I4/mmm, lies 19 meV per atom below the crystal."]}, "run_times": {"this_property": ["r²SCAN single point with electric field gradients (16 atoms, 700 k-points): 1.9 min on 4 vCPUs (Intel Xeon).", "r²SCAN single point with electric field gradients on a coarser k-mesh as a check (16 atoms, 350 k-points): 62 s on 4 vCPUs (Intel Xeon).", "r²SCAN single point (16 atoms, 350 k-points): 28 s on 16 vCPUs (Intel Xeon).", "Together these used 19 vCPU-minutes."]}}